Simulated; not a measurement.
{"formula": "CaMoO4", "space_group": "I4_1/amd", "property": "refractive index and optical absorption", "method": {"name": "r²SCAN by independent particles, moved to HSE06's gap, without excitons, local fields, phonons or spin–orbit coupling", "program": "dft", "known_error": "In our tests on 54 crystals with direct gaps over 1.2 eV, it missed the refractive index measured below the gap by 3% on average, while Abbe numbers were about a quarter too high, and absorption near the edge was often only half the measured."}, "notes": ["The onsets share the error of HSE06's gap. In our tests on 35 oxides of early transition metals to which it gave over 4 eV, HSE06's gap was always wider than the measured one, mostly an edge of absorption, by 1.0 eV on average.", "The remaining notes are on the crystal's structure and ground state.", "In a wide-gap oxide of Ti, V, Nb, Ta, Mo or W, the gap in r²SCAN is typically 0 to 15% below the measured edge of absorption, by our tests."], "caution": "The crystal's structure or ground state is in some doubt; see the notes after the results.", "values": {"refractive_index_at_long_wavelengths": 1.93, "electronic_permittivity": 3.71, "refractive_index_at_589_nm": 1.97, "refractive_index_at_589_nm_by_polarisation": {"across c": 1.93, "along c": 2.04}, "birefringence_at_long_wavelengths": 0.105, "birefringence_at_589_nm": 0.113, "abbe_number": 32, "onset_of_direct_absorption_at_1_per_μm_eV": 5.44, "onset_above_band_gap_eV": 0.16, "onset_of_direct_absorption_at_10_per_μm_eV": 5.85, "direct_absorption_at_589_nm_per_μm": 0, "efficiency_of_an_ideal_solar_cell_0.5_μm_thick_by_direct_absorption_percent": 0.0}, "measured": ["Measured on CaMoO4 (powellite, tetragonal, I41/a): refractive index 1.974 (at 589 nm).", "Measured on CaMoO4 (powellite, I41/a): refractive index 1.974 (at 589 nm, in the basal plane).", "Measured on CaMoO4 (powellite, I41/a): refractive index 1.967 (single crystal, at 667 nm, along c, artificial, prism method).", "Measured on CaMoO4 (powellite, I41/a): refractive index 2.", "Measured on CaMoO4 (powellite, I41/a): refractive index 1.97 (at 589 nm, in the basal plane).", "Measured on CaMoO4 (powellite, I41/a): refractive index 1.967 (at 589 nm, in the basal plane).", "Measured on CaMoO4 (powellite, I41/a): size of the birefringence 0.011 (at 589 nm)."], "structure": {"origin_choice": 2, "cell": {"a": 7.358, "c": 6.599}, "sites": [["Ca", "4a", 0, 0.75, 0.125], ["Mo", "4b", 0, 0.25, 0.375], ["O", "16h", 0, 0.0615, 0.2095]], "relaxed_in": "r²SCAN", "starting_structure": "a guess, made by putting other elements into another crystal's structure, and relaxing or resizing it with learned potentials"}, "ground_state": {"method": "r²SCAN", "program": "dft", "energy_above_hull_meV_per_atom": 43, "magnetic_order": "none"}, "notes_on_the_results": {"notes": ["Every transition is moved up by 1.08 eV, which makes the least direct gap 5.28 eV, as in HSE06. That is also its band gap.", "The transition across r²SCAN's least direct gap, at Γ, is forbidden or nearly so: its Kane energy 2|p|²/m is under 0.01 eV. The first transition at that point whose mean Kane energy is 1 eV or more lies 0.15 eV higher.", "Some polarisation reaches 1 per μm at 5.43 eV, and at 5.64 eV all of them do, a spread of 0.21 eV. By axis, it is first reached at 5.43 eV across c and 5.64 eV along c.", "Up to 12 eV, the mean ε₂, smoothed, has peaks of 8.2 at 6.3 eV, 6.2 at 9.6 eV and 5.4 at 10.9 eV.", "The remaining notes are on the crystal's structure and ground state.", "The crystal lies 43 meV per atom above another structure of this formula, a measured one (COD 1570754) in space group I4_1/a."]}, "run_times": {"this_property": ["HSE06 single point with band energies (12 atoms, 3×3×3 k-mesh, bands at 4 k-points): 12 s on 16 vCPUs (AMD EPYC).", "r²SCAN single point with independent-particle optics, 2 runs (12 atoms, 5×5×5 k-mesh): 9 s (1 k-point for the optics, 42 empty bands) and 69 s (58 empty bands) on 4 vCPUs (AMD EPYC).", "Together these used 8.4 vCPU-minutes."]}}